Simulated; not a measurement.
{"formula": "CuSnAs2", "space_group": "Pmn2_1", "property": "Mössbauer parameters", "of": {"nucleus": "119Sn"}, "method": {"name": "r²SCAN", "program": "dft", "known_error": "In our tests its isomer shifts missed 27 measured ones by 0.12 mm/s on average, and its splittings were typically a quarter off, and too large for tin(II)."}, "notes": ["The parameters are for atoms at rest. Velocities are for the γ ray of 23.87 keV. The splitting has the sign of eQVzz, for the excited level's tabulated quadrupole moment Q of −132 mb (Stone, IAEA, INDC(NDS)-0833, 2021).", "The isomer shift is against CaSnO₃ or SnO₂, from the density at the nucleus by a straight line that is fitted to the measured shifts of 27 sites. How well it ranks similar crystals hasn't been tested.", "Spin–orbit coupling is left out, which can move the gradients at and beside Sn. In our tests it moved some heavy elements' by next to nothing, and Bi's in Bi₂Se₃ by over half."], "values": {"sites": {"Sn": {"isomer_shift_mm_per_s": 2.06, "quadrupole_splitting_mm_per_s": 0.65, "Vzz_1e21_V_per_m2": -7.73, "asymmetry": 0.26, "Vzz_axis": "towards a neighbouring As"}}}, "structure": {"cell": {"a": 4.121, "b": 8.253, "c": 5.581}, "sites": [["Cu", "2a", 0, 0.1146, 0], ["Sn", "2a", 0, 0.6465, 0.0409], ["As", "2a", 0, 0.353, 0.2387], ["As", "2a", 0, 0.9101, 0.2993]], "relaxed_in": "r²SCAN", "starting_structure": "a calculated one from the Alexandria database"}, "ground_state": {"method": "r²SCAN", "program": "dft", "energy_above_hull_meV_per_atom": 74, "magnetic_order": "none"}, "notes_on_the_results": {"notes": ["By Löwdin's projections, Sn's valence shell holds 1.38 s and 2.22 p electrons, of which the p orbital along the axis of Vzz holds 0.77 electrons, and the two across it 0.72 each on average. These counts move charge from anions to cations, so they compare only between sites with like neighbours, and to about 0.03 electron. In our tests an imbalance of under 0.2 electron followed the gradient poorly. In a few test crystals an s electron was worth about +3.6 mm/s of shift, and a p electron −0.4."]}, "run_times": {"this_property": ["r²SCAN single point with electric field gradients, 2 runs (8 atoms): 27 s (1,008 k-points) and 40 s (1,960 k-points) on 16 vCPUs (Intel Xeon).", "r²SCAN single point (8 atoms, 480 k-points): 28 s on 4 vCPUs (AMD EPYC).", "Together these used 20 vCPU-minutes."]}}